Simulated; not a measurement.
{"series": "Guests making the same hops into vacancies of amorphous TiN, in which only the guest changes", "guest": "Cu", "host": "amorphous TiN", "what": "One Cu atom on a site of Ti, hopping into a vacancy of that site's element beside it. A real glass needn't diffuse by vacancies, which can close up, above all when it's warm.", "method": "Plane-wave PAW DFT in our DFT code, in neutral cells at the host's own lattice, with a Gaussian smearing of 0.1 eV and no vibrational terms. r²SCAN relaxed the atoms to about 0.025 eV/Å, and ran climbing-image elastic bands to 0.06, at the one k-point (¼, ¼, ¼) and without the program's default test that a top has only one unstable direction. Its energies are single points with a search for lower electronic states, on a shifted 2×2×2 mesh, with a smooth cutoff centred on 510 eV, and are extrapolated to no smearing. PBEsol and RPBE have the same structures, scaled to the host's volume in that functional, with no relaxation or search of their own, so a very low barrier can come out negative. They start from r²SCAN's state, or for a foreign guest from V to Ni afresh, with a moment on it.", "search": "The learned potential PET-MAD-S 1.6 tried 16 random vacancies, each with up to three of its nearest like atoms. 15 stayed open at both ends of a hop with a barrier, and each took its easiest such hop. r²SCAN ran 8 of them for the host's own atom, and these are among those that it confirmed. So they aren't a fair sample of all its sites, and probably favour that atom over a guest. A guest starts from that atom's band. The potential also relaxed three bowed paths for it, and r²SCAN ran the lowest that went another way, if that was about as low. Other neighbours' hops, and the vacancy's way back round the guest, weren't tried.", "definitions": "The substitution energy is that of exchanging a host atom for the guest, with both elements as reservoirs. It and the binding count from any lower state to which the host relaxed once its atom was put back (host_settled_by_eV). A vacancy's formation energy is against its own element too. The binding is positive where the guest makes the vacancy cheaper to form. The barrier is the path's top over its start. The activation over the host's own atom is the guest's barrier, less that atom's on the same hop and less the binding. An element's reference is its crystal, relaxed in each functional: face-centred cubic Cu; hexagonal close-packed Ti. A rate is (kT/h) exp(−barrier/kT), with that prefactor assumed, for a guest that is already at the start. It ignores the hop back, and so is no rate of diffusion. Neighbours lie within 0.45 Å of the sum of the two covalent radii. Charges and volumes are Bader's, and are null where the program warned of unstable basins at or beside the guest, and for Be, whose charges proved erratic. Moments are Hirshfeld's, and in a host that is otherwise no magnet a small one on the cell alone may be an artefact. atoms_near lists those within 3.6 Å of the guest, by their x, y and z from it in Å. band is at the one k-point, and gives each image's distance of the guest from its start in Å, and its energy in eV. Of the other bands, an unfinished one was usually stopped as too high, so its top is no saddle, and one to no well ends under 0.05 eV below its top. band's_warnings are the program's own codes. estimated_change_at_a_relaxed_volume_eV comes from the pressures and the bulk modulus, and isn't included in any value.", "lab_check": "This sort of host hasn't been checked. In metallic glasses, changes between guests in the main method's mean activation over the host's own atom missed those in measured activation energies of diffusion by 105% of their size.", "known_errors": "Sites differ, and one guest's barriers in one host scatter by a median 60% of their mean. A missed path leaves a barrier too high. Twice as many bowed paths from another seed moved 48 barriers by a mean of 0.000 eV (0.0% of their mean size). Going from the one k-point to the mesh moved 1309 barriers of voids and vacancies by a mean of 0.05 eV (5% of their mean size), and a 3×3×3 mesh then moved 16 voids' barriers by a mean of 0.02 eV (1% of their mean size). VASP's r²SCAN, on the same structures, differed from 23 barriers by a mean of 0.005 eV (0.5% of their mean size). The test of a top's order left 13 voids' barriers unchanged, 12 of them in metallic glasses. Three more, in trial cells of nitrides, gave no comparison, as the repeat found a lower start. No larger cell was tried.", "the_host": {"cells": "2 periodic cells with no surface, chosen from four or five for a low energy and no strong Bragg peak, though so small a cell can be partly ordered or demixed. Learned potentials quenched them from the melt (PET-MAD-S 1.6 at about 700 and 2000 K/ps), with springs to keep hot anions from pairing. The learned PET-MAD-S 1.6 annealed each briefly and kept whichever of 340 or more local disturbances, swaps of unlike atoms among them, lowered it, and r²SCAN relaxed it to about zero stress. Such a glass can still settle further, and a deposited film can be more porous, less pure or crystalline.", "atoms_in_a_cell": {"N": 60, "Ti": 60}, "in_r²SCAN_without_spin": {"density_g_cm3": 4.77, "one_cell's_rough_bulk_modulus_GPa": 200, "states_at_the_Fermi_level_per_eV_and_atom": 0.4, "mean_Bader_charges_e": {"N": -1.73, "Ti": 1.73}}}, "over_the_hops": {"on_Ti_sites": {"substitution_energy_eV": {"count": 4, "mean": {"r²SCAN": 3.19, "PBEsol": 3.36, "RPBE": 2.96}, "r²SCAN's_range": [2.93, 3.58], "r²SCAN's_standard_error": 0.14, "methods'_agreement_beyond_0.05_eV": {"on_each_member's_sign": {"agree": 4, "disagree": 0}, "on_each_pair's_order": {"agree": 4, "disagree": 0, "too_close_to_tell": 2}}}, "binding_to_the_vacancy_eV": {"count": 2, "mean": {"r²SCAN": -0.01, "PBEsol": -0.04, "RPBE": 0.01}, "r²SCAN's_range": [-0.06, 0.05], "r²SCAN's_standard_error": 0.05, "methods'_agreement_beyond_0.05_eV": {"on_each_member's_sign": {"agree": 0, "disagree": 0, "too_close_to_tell": 2}, "on_each_pair's_order": {"agree": 0, "disagree": 0, "too_close_to_tell": 1}}}, "barrier_eV": {"count": 2, "mean": {"r²SCAN": 0.21, "PBEsol": 0.22, "RPBE": 0.16}, "r²SCAN's_range": [0.15, 0.28], "r²SCAN's_standard_error": 0.06, "methods'_agreement_beyond_0.05_eV": {"on_each_member's_sign": {"agree": 2, "disagree": 0}, "on_each_pair's_order": {"agree": 0, "disagree": 0, "too_close_to_tell": 1}}}, "activation_over_the_host's_own_atom_eV": {"count": 2, "mean": {"r²SCAN": -0.88, "PBEsol": -0.92, "RPBE": -0.77}, "r²SCAN's_range": [-0.92, -0.84], "r²SCAN's_standard_error": 0.04, "methods'_agreement_beyond_0.05_eV": {"on_each_member's_sign": {"agree": 2, "disagree": 0}, "on_each_pair's_order": {"agree": 0, "disagree": 1}}}}}, "hops": [{"hop": 1, "cell": 1, "between_sites_of": "Ti", "no_barrier": "From both sites the guest relaxed to within 1 Å of one place, so it makes no hop between them.", "no_binding": "The guest's places with and without the vacancy are 2.5 Å apart, so the difference between two sites would count as binding.", "doubts": ["At the start, the guest lies over 1 Å from its place in the hop of the host's own atom."], "substitution_energy_eV": {"PBEsol": 3.3, "RPBE": 2.95}, "barrier_of_the_host's_own_atom_eV": {"r²SCAN": 0.94, "PBEsol": 0.95, "RPBE": 0.81}, "in_r²SCAN": {"with_no_vacancy": {"distance_from_the_site_Å": 0.5, "neighbours": {"N": {"count": 4, "shortest_Å": 2.01, "mean_Å": 2.09}, "Ti": {"count": 7, "shortest_Å": 2.66, "mean_Å": 2.82}}, "charge_e": 0.61, "volume_Å³": 11.1, "moment_μB": 0.0}, "at_the_start": {"neighbours": {"N": {"count": 3, "shortest_Å": 1.95, "mean_Å": 2.01}, "Ti": {"count": 7, "shortest_Å": 2.69, "mean_Å": 2.95}}, "charge_e": 0.48, "volume_Å³": 12.9, "moment_μB": 0.0}}}, {"hop": 2, "cell": 1, "between_sites_of": "Ti", "barrier_eV": {"r²SCAN": 0.15, "PBEsol": 0.11, "RPBE": 0.14}, "end_over_start_eV": {"r²SCAN": -0.3, "PBEsol": -0.28, "RPBE": -0.31}, "substitution_energy_eV": {"r²SCAN": 3.11, "PBEsol": 3.31, "RPBE": 2.8}, "binding_to_the_vacancy_eV": {"r²SCAN": -0.06, "PBEsol": -0.05, "RPBE": -0.03}, "activation_over_the_host's_own_atom_eV": {"r²SCAN": -0.84, "PBEsol": -0.99, "RPBE": -0.63}, "barrier_of_the_host's_own_atom_eV": {"r²SCAN": 1.05, "PBEsol": 1.15, "RPBE": 0.8}, "vacancy's_formation_energy_with_no_guest_eV": {"r²SCAN": 2.95, "PBEsol": 3.41, "RPBE": 2.58}, "log10_of_the_hop's_rate_per_s": {"100 °C": {"r²SCAN": 10.8, "PBEsol": 11.4, "RPBE": 11.0, "spread": 0.6}, "400 °C": {"r²SCAN": 12.0, "PBEsol": 12.3, "RPBE": 12.1, "spread": 0.3}}, "in_r²SCAN": {"with_no_vacancy": {"distance_from_the_site_Å": 0.5, "neighbours": {"N": {"count": 3, "shortest_Å": 1.92, "mean_Å": 2.03}, "Ti": {"count": 9, "shortest_Å": 2.62, "mean_Å": 3.0}}, "charge_e": 0.44, "volume_Å³": 12.9, "moment_μB": 0.0}, "at_the_start": {"neighbours": {"N": {"count": 3, "shortest_Å": 1.9, "mean_Å": 2.03}, "Ti": {"count": 8, "shortest_Å": 2.65, "mean_Å": 3.0}}, "charge_e": 0.46, "volume_Å³": 13.5, "moment_μB": 0.0}, "at_the_top": {"neighbours": {"N": {"count": 4, "shortest_Å": 1.93, "mean_Å": 2.21}, "Ti": {"count": 8, "shortest_Å": 2.91, "mean_Å": 3.12}}, "charge_e": 0.63, "volume_Å³": 13.2, "moment_μB": 0.0}, "moving_most_across_the_top": "the guest", "at_the_end": {"neighbours": {"N": {"count": 3, "shortest_Å": 1.92, "mean_Å": 1.98}, "Ti": {"count": 6, "shortest_Å": 2.83, "mean_Å": 3.1}}, "charge_e": 0.66, "volume_Å³": 14.2, "moment_μB": 0.0}, "jump_Å": 2.13, "neighbours_left_behind": 8, "other_atoms_that_moved_over_1_Å": [], "band": [[0.0, 0.0], [0.3, 0.07], [0.6, 0.15], [1.1, 0.0], [1.4, -0.08], [1.7, -0.24], [1.9, -0.23], [2.1, -0.28]], "moved_with_spin": false, "rise_in_the_cell's_pressure_from_start_to_top_GPa": -0.42, "estimated_change_at_a_relaxed_volume_eV": {"barrier": 0.01}}}, {"hop": 3, "cell": 2, "between_sites_of": "Ti", "no_barrier": "From both sites the guest relaxed to within 1 Å of one place, so it makes no hop between them.", "no_binding": "The guest's places with and without the vacancy are 1.3 Å apart, so the difference between two sites might count as binding.", "substitution_energy_eV": {"r²SCAN": 3.58, "PBEsol": 3.8, "RPBE": 3.34}, "barrier_of_the_host's_own_atom_eV": {"r²SCAN": 2.2, "PBEsol": 2.25, "RPBE": 1.92}, "vacancy's_formation_energy_with_no_guest_eV": {"r²SCAN": 2.98, "PBEsol": 3.53, "RPBE": 2.64}, "in_r²SCAN": {"with_no_vacancy": {"distance_from_the_site_Å": 0.4, "neighbours": {"N": {"count": 3, "shortest_Å": 1.9, "mean_Å": 2.01}, "Ti": {"count": 8, "shortest_Å": 2.7, "mean_Å": 2.93}}, "charge_e": 0.59, "volume_Å³": 11.4, "moment_μB": 0.0}, "at_the_start": {"neighbours": {"N": {"count": 3, "shortest_Å": 1.85, "mean_Å": 1.9}, "Ti": {"count": 6, "shortest_Å": 2.78, "mean_Å": 3.03}}, "charge_e": 0.74, "volume_Å³": 12.3, "moment_μB": 0.0}}}, {"hop": 4, "cell": 2, "between_sites_of": "Ti", "barrier_eV": {"r²SCAN": 0.28, "PBEsol": 0.32, "RPBE": 0.18}, "end_over_start_eV": {"r²SCAN": 0.13, "PBEsol": 0.09, "RPBE": 0.08}, "substitution_energy_eV": {"r²SCAN": 2.93, "PBEsol": 3.03, "RPBE": 2.76}, "binding_to_the_vacancy_eV": {"r²SCAN": 0.05, "PBEsol": -0.03, "RPBE": 0.04}, "activation_over_the_host's_own_atom_eV": {"r²SCAN": -0.92, "PBEsol": -0.85, "RPBE": -0.91}, "barrier_of_the_host's_own_atom_eV": {"r²SCAN": 1.16, "PBEsol": 1.21, "RPBE": 1.05}, "vacancy's_formation_energy_with_no_guest_eV": {"r²SCAN": 2.35, "PBEsol": 2.69, "RPBE": 1.91}, "log10_of_the_hop's_rate_per_s": {"100 °C": {"r²SCAN": 9.1, "PBEsol": 8.5, "RPBE": 10.5, "spread": 2.0}, "400 °C": {"r²SCAN": 11.1, "PBEsol": 10.7, "RPBE": 11.8, "spread": 1.1}}, "host_settled_by_eV": {"r²SCAN": 0.24}, "in_r²SCAN": {"with_no_vacancy": {"distance_from_the_site_Å": 0.1, "neighbours": {"N": {"count": 4, "shortest_Å": 2.01, "mean_Å": 2.09}, "Ti": {"count": 8, "shortest_Å": 2.7, "mean_Å": 2.99}}, "charge_e": 0.58, "volume_Å³": 12.8, "moment_μB": 0.0}, "at_the_start": {"neighbours": {"N": {"count": 3, "shortest_Å": 1.84, "mean_Å": 1.91}, "Ti": {"count": 6, "shortest_Å": 2.68, "mean_Å": 3.0}}, "charge_e": 0.65, "volume_Å³": 13.5, "moment_μB": 0.0, "cell's_moment_μB": 1.0, "atoms_near": "N -0.53 1.62 0.69; N -0.43 -1.48 -1.03; N 2.00 -0.04 -0.29; Ti 1.58 -1.58 -1.48; Ti -0.86 1.15 2.54; Ti -2.51 -1.58 -0.36; N -0.33 -0.62 2.90; Ti 2.05 1.24 -1.85; Ti 1.07 2.65 1.06; N 0.50 1.10 -2.97; Ti -0.36 -3.30 -0.35; Ti 3.20 0.28 1.21; N -2.21 -0.27 -2.67; Ti -0.61 -2.45 2.49; Ti -1.77 3.09 0.35"}, "at_the_top": {"neighbours": {"N": {"count": 2, "shortest_Å": 1.8, "mean_Å": 1.82}, "Ti": {"count": 6, "shortest_Å": 2.59, "mean_Å": 3.09}}, "charge_e": 0.46, "volume_Å³": 14.7, "moment_μB": 0.1, "cell's_moment_μB": 0.6}, "moving_most_across_the_top": "the guest", "at_the_end": {"neighbours": {"N": {"count": 3, "shortest_Å": 1.93, "mean_Å": 2.04}, "Ti": {"count": 7, "shortest_Å": 2.54, "mean_Å": 3.01}}, "charge_e": 0.38, "volume_Å³": 13.5, "moment_μB": 0.0}, "jump_Å": 1.66, "neighbours_left_behind": 5, "other_atoms_that_moved_over_1_Å": [], "band": [[0.0, 0.0], [0.2, 0.01], [0.4, 0.08], [0.7, 0.16], [0.9, 0.2], [1.2, 0.15], [1.4, 0.09], [1.5, 0.08], [1.6, 0.07], [1.7, 0.06]], "other_bands'_tops_eV": ["0.20"], "moved_with_spin": false, "rise_in_the_cell's_pressure_from_start_to_top_GPa": 0.16, "estimated_change_at_a_relaxed_volume_eV": {"barrier": 0.0}}}], "run_times": ["r²SCAN relaxations and elastic bands in our DFT code, for a hop into a vacancy, 8 runs (119 atoms): 18 to 48 s each on one H200.", "searches for lower electronic states, and single points in r²SCAN, PBEsol and RPBE, in our DFT code, 15 runs (119 to 120 atoms): 33 to 145 s each on one H200.", "a search for paths on the learned potential PET-MAD-S 1.6, 4 runs (119 atoms): 47 to 526 s each on 4 vCPUs (AMD EPYC, Intel Xeon).", "r²SCAN relaxations in our DFT code, of a guest on the host's site, 4 runs (120 atoms): 11 to 18 s each on one H200.", "r²SCAN relaxation of an element's crystal in our DFT code, 2 runs (1 to 2 atoms): 9 to 12 s each on 8 vCPUs (AMD EPYC).", "PBEsol relaxation of an element's crystal in our DFT code, 2 runs (1 to 2 atoms): 7 to 8 s each on 8 vCPUs (AMD EPYC).", "RPBE relaxation of an element's crystal in our DFT code, 2 runs (1 to 2 atoms): 8 s each on 8 vCPUs (AMD EPYC)."]}